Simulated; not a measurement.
{"material": "Pm-3m PrMg(110) on Pnma GeSe(001)", "family": "metals on semiconductors and insulators", "design": {"substrate": "GeSe", "film": "PrMg", "fit": 1}, "method": "One abrupt interface between two stoichiometric slabs in vacuum, at 0 K, with the film strained to the substrate. Indices are on the axes of each space group's standard setting. Each crystal was relaxed beforehand in r²SCAN+rVV10 in VASP. The learned potential PET-MAD ranked its faces and endings, and with D3 chose the arrangement, and but for magnetic metals and some other magnets set the film's thinning and inner displacements and each slab's far face, which DFT holds as they are. r²SCAN+rVV10 in our DFT code (PAW, 480 eV, dipole correction) relaxed up to 6 Å on each side of the interface, and the same atoms of each slab alone, for up to three pairs of endings. The values are those of the pair with the highest work of separation less the cost of its two cuts, which is the potential's less what the bare slabs gain in DFT. Band edges are those of the unstrained bulk crystals in HSE06, plus any spin–orbit shift from r²SCAN in VASP, lined up by the atoms' potentials in each slab's middle, and followed to the interface along any field there.", "check_against_measurements": {"summary": "The barriers were compared with published measurements on 249 pairs, whatever face was measured and with a pair's two barriers related by its measured gap, and were 0.45 eV off for electrons and 0.53 for holes (root mean square), with the largest misses on wide gaps. Their differences between two substrates under one metal beat predicting none, though for electrons only narrowly without the gaps of over 5 eV, but those between two metals on one substrate didn't: they were 0.44 eV off against 0.38, though 70% of those measured at 0.2 eV or more had the right sign. The works were compared with those of 62 pairs, mostly from liquid drops on ceramics or glass and then raised by 28% (the median by which the solid metals' calculated surface energies exceed their liquids' measured surface tensions), and were 0.76 J/m² too high on average, most of all on nitrides, SiC and diamond, and their differences were worse than predicting none (1.04 against 0.54 J/m²). The dipole is unchecked. Where two metals' barriers were calculated to differ by 0.65 eV or more, the measured difference was typically a third of that, so a ranking of metals is the calculation's, and may not hold in real contacts. The 25 electron barriers that were calculated at 0.6 eV or less, with 1.5 eV or more for holes, were 0.5 eV too low on average. About a fifth of the library was added after this comparison: most of its magnets, ordered alloys and semimetals, every crystal of over 24 atoms, and those with Pr, Nd or a noble gas. Eleven electron barriers with those metals, seven of them Cr's, were then 0.77 eV off, or 0.43 without Cr on BN, which was 2.2 eV too low. Three more were stopped unfinished.", "properties": {"electron barrier": {"bar": "missed, with an error in a change of substrate of 0.63 eV, against a bar of 0.40 and 1.31 for predicting no change", "least_change_taken_as_resolved": "0.65 eV"}, "hole barrier": {"bar": "missed, with an error in a change of substrate of 0.80 eV, against a bar of 0.40 and 1.71 for predicting no change", "least_change_taken_as_resolved": "0.8 eV"}}, "failed": {"a barrier's change between two metals on one substrate": "an error of 0.44 eV, against a bar of 0.40 and 0.38 for predicting no change", "work of separation": "an error in a change of 1.04 J/m², against a bar of 0.45 and 0.54 for predicting no change"}}, "known_limit": "Against measurements of liquid metals on crystals with a gap, this method's works of separation did worse than predicting no change. They are those of ideal, clean faces, and can be many times the measured ones, above all on diamond, SiC and nitrides.", "warnings": ["The 4f electrons of Pr are held in the core, as for a trivalent atom, by pslibrary's PAW files with an added f projector that was set by agreement with VASP.", "Nothing tests how far the two crystals would react in time, or whether this interface could be grown. Other faces, endings or oxygen contents can give very different values."], "caution": "Some of these results are doubtful; see the notes after them.", "substrate": {"formula": "GeSe", "space_group": "Pnma", "lattice_lengths_A": [10.904, 3.785, 4.571], "face": "(001)", "cells_in_the_ending": 1, "outer_planes_before_relaxing": "Ge, Se₂ at 1.8 Å, Ge at 2.3 Å", "on_the_relaxed_bare_face": "each element's outermost atom lies at a depth of 0.0 Å for Ge and 1.2 Å for Se", "hse06_gap_eV": 1.33, "r2scan_rvv10_gap_without_spin_orbit_coupling_eV": 1.04, "spin_orbit_coupling_included": true, "bare_ionisation_energy_eV": 4.86, "bare_electron_affinity_eV": 3.53}, "film": {"formula": "PrMg", "space_group": "Pm-3m", "lattice_lengths_A": [3.909, 3.909, 3.909], "face": "(110)", "cells_in_the_ending": 1, "outer_planes_before_relaxing": "PrMg, PrMg at 2.8 Å", "on_the_relaxed_bare_face": "each element's outermost atom lies at a depth of 0.0 Å for Mg and 0.2 Å for Pr", "note": "The lattice lengths are the unstrained crystal's, and the bare levels the strained film's.", "bare_work_function_eV": 3.54}, "fit": "2 cells of PrMg(110) on 1 of GeSe(001), with [001] along [010], in 41.3 Å² and 60 atoms; the film is strained by −1.4% and −3.2% in the plane and +1.9% along its normal", "values": {"electron_barrier_eV": 0.84, "hole_barrier_eV": 0.49, "work_of_separation_J_per_m2": 1.99, "shortest_distance_across_A": 2.63, "interface_dipole_eV": -0.83}, "standard_errors": {}, "definitions": {"electron_barrier_eV": "The substrate's conduction edge less the Fermi level.", "hole_barrier_eV": "The Fermi level less the substrate's valence edge.", "work_of_separation_J_per_m2": "The energy to part the interface into two relaxed slabs, with the film still strained.", "shortest_distance_across_A": "The shortest distance between an atom of the substrate and one of the film.", "interface_dipole_eV": "How far joining raises the film's levels against the substrate's, from where a common vacuum level puts them."}, "search": ["the learned potential PET-MAD, with D3's dispersion, relaxed 32 placings, and has a work of separation of 2.10 J/m² for this one", "GeSe ends, before relaxing and in one cell of its face, in Ge, Se₂ at 1.8 Å, Ge at 2.3 Å", "PrMg ends, before relaxing and in one cell of its face, in PrMg, PrMg at 2.8 Å", "the potential has no spin, and was given La in place of Pr"], "other_endings": [], "bonding": "shortest distance across 2.63 Å (Mg–Se, the film's atom first); contacts within 1.17 times their covalent radii and 0.7 Å of both atoms' shortest: Mg–Se 2.4 per nm² at 2.63 Å, Mg–Ge 4.8 per nm² at 2.66–2.74 Å, Pr–Se 14.5 per nm² at 2.80–3.15 Å, Pr–Ge 9.7 per nm² at 3.02–3.34 Å", "structure": {"cell_A": [[3.785, 0.0, 0.0], [0.0, 10.904, 0.0], [0.0, 0.0, 50.4]], "symbols": "Ge Se Se Ge Ge Se Se Ge Ge Se Se Ge Ge Se Se Ge Ge Se Se Ge Ge Se Se Ge Ge Se Se Ge Ge Se Se Ge Ge Se Se Ge Ge Se Se Ge Pr Mg Pr Mg Pr Mg Pr Mg Pr Mg Pr Mg Pr Mg Pr Mg Pr Mg Pr Mg", "substrate_atoms": 40, "positions_from_the_learned_potential_A": [[2.84, 0.51, 7.31], [0.95, 1.53, 8.67], [2.84, 9.2, 8.59], [0.94, 4.1, 9.14], [0.94, 9.58, 10.27], [2.84, 3.81, 10.81], [0.95, 7.09, 10.89], [2.84, 1.29, 11.46], [2.84, 6.82, 12.58], [0.95, 1.61, 13.14], [2.84, 9.29, 13.25], [0.95, 4.11, 13.73], [0.95, 9.56, 14.95], [2.84, 3.84, 15.43], [0.95, 7.06, 15.53], [2.84, 1.34, 16.01], [2.84, 6.8, 17.24], [0.95, 1.61, 17.72], [2.84, 9.29, 17.82], [0.95, 4.11, 18.3], [0.95, 9.56, 19.52], [2.84, 3.84, 20.0], [0.95, 7.06, 20.1], [2.84, 1.34, 20.58], [2.84, 6.8, 21.81], [0.95, 1.61, 22.29], [2.84, 9.29, 22.39], [0.95, 4.11, 22.87], [0.95, 9.56, 24.09], [2.84, 3.84, 24.57], [1.0, 7.06, 24.6], [2.76, 1.32, 25.26], [2.9, 6.94, 26.32], [0.83, 1.7, 27.01], [2.92, 9.39, 26.7], [1.18, 4.21, 27.35], [2.42, 10.05, 28.93], [2.22, 3.52, 29.75], [1.49, 6.88, 28.98], [0.49, 8.81, 30.1], [0.3, 5.77, 43.09], [2.2, 3.05, 43.06], [0.3, 3.06, 40.29], [2.2, 5.78, 40.31], [0.3, 5.78, 37.44], [2.2, 3.05, 37.44], [0.29, 3.17, 34.85], [2.17, 5.89, 34.16], [0.01, 5.72, 31.03], [2.15, 3.12, 32.35], [0.3, 0.32, 43.09], [2.2, 8.5, 43.06], [0.3, 8.51, 40.29], [2.2, 0.33, 40.31], [0.3, 0.33, 37.44], [2.2, 8.51, 37.44], [0.34, 8.63, 34.72], [2.23, 0.47, 33.94], [0.49, 1.13, 30.23], [2.31, 8.94, 32.02]], "relaxed_positions_A": [[2.84, 0.51, 7.31], [0.95, 1.53, 8.67], [2.84, 9.2, 8.59], [0.94, 4.1, 9.14], [0.94, 9.58, 10.27], [2.84, 3.81, 10.81], [0.95, 7.09, 10.89], [2.84, 1.29, 11.46], [2.84, 6.82, 12.58], [0.95, 1.61, 13.14], [2.84, 9.29, 13.25], [0.95, 4.11, 13.73], [0.95, 9.56, 14.95], [2.84, 3.84, 15.43], [0.95, 7.06, 15.53], [2.84, 1.34, 16.01], [2.84, 6.8, 17.24], [0.95, 1.61, 17.72], [2.84, 9.29, 17.82], [0.95, 4.11, 18.3], [0.95, 9.56, 19.52], [2.84, 3.84, 20.0], [0.95, 7.06, 20.1], [2.84, 1.34, 20.58], [2.84, 6.8, 21.81], [0.95, 1.61, 22.29], [2.84, 9.29, 22.39], [0.95, 4.11, 22.87], [0.95, 9.56, 24.09], [2.84, 3.84, 24.57], [0.98, 7.07, 24.6], [2.82, 1.26, 25.29], [2.87, 7.0, 26.35], [0.91, 1.73, 27.01], [2.86, 9.48, 26.74], [1.26, 4.23, 27.33], [2.47, 10.03, 29.02], [2.32, 3.58, 29.72], [1.58, 6.84, 29.08], [0.53, 8.81, 30.12], [0.37, 5.95, 43.11], [2.26, 3.23, 43.08], [0.37, 3.24, 40.32], [2.27, 5.96, 40.34], [0.37, 5.96, 37.47], [2.26, 3.23, 37.47], [0.35, 3.27, 34.84], [2.2, 5.95, 34.19], [-0.04, 5.82, 31.12], [2.19, 3.12, 32.3], [0.37, 0.5, 43.11], [2.26, 8.68, 43.08], [0.37, 8.69, 40.32], [2.27, 0.51, 40.34], [0.37, 0.51, 37.47], [2.26, 8.69, 37.47], [0.42, 8.7, 34.68], [2.3, 0.55, 33.91], [0.56, 1.24, 30.08], [2.37, 9.03, 32.03]], "largest_force_eV_per_A": 0.068}, "notes_on_the_results": {"warnings": ["The joined cell has rearranged, moving an atom of Ge in GeSe by 2.6 Å and an atom of Pr in PrMg by 1.9 Å, and another search could end elsewhere.", "The crystals have begun to react or mix, and the values include that. These atoms have lost at least half of their shortest bonds to their own crystal, and are bonded to the other: 1 Se of GeSe (from Ge to Mg) and 1 Ge of GeSe (from Se to Mg).", "The calculated cell of GeSe differs in shape from its measured one by over 5%, so the fit and the strains may not be the real crystal's.", "In the joined cell, through much of the slab of PrMg, some distances between neighbours have changed by about 0.5 Å beyond any strain, so it may no longer have the structure that is named."]}, "run_times": ["structure search with the learned potential PET-MAD and D3 (60 atoms): 166 s on 16 vCPUs (AMD EPYC).", "r²SCAN+rVV10 potentials and edges of a bulk crystal in our DFT code (8 atoms): 7 s on 16 vCPUs (AMD EPYC).", "HSE06 band edges of a bulk crystal in our DFT code (8 atoms): 10 s on 16 vCPUs (AMD EPYC).", "r²SCAN+rVV10 relaxation of a slab in our DFT code, 3 runs (20 to 60 atoms): 44 to 439 s each on 16 vCPUs (Intel Xeon).", "r²SCAN+rVV10 single point of a slab in our DFT code, 3 runs (20 to 60 atoms): 19 to 190 s each on 16 vCPUs (AMD EPYC, Intel Xeon)."]}